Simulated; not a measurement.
{"formula": "Mn2Pd6B", "space_group": "P4/mmm", "property": "magnetic ground state among collinear orders", "method": {"name": "r²SCAN", "program": "dft", "known_error": "On metals of V to Ni other than oxides and halides in our tests, it told rightly whether a magnet has a net moment or is an antiferromagnet in 82 of 96, made strong magnets' net moments 14% too large on average, and gave moments to 13 of 22 that have no magnetic order. Its competing phases and elements may have used any of our builds. Put on one zero, their energies agreed within 0.13 meV per atom in nine of ten, but about one magnetic run in fifty ended in another state."}, "notes": ["The moments are spins alone, and a site's is that within a sphere whose radius is about 0.4 of its atom's shortest bond.", "A label such as Pd1 counts that element's sites, in the structure's order.", "The polarisation is averaged over about 0.1 eV.", "Moments that are too large can reverse the polarisation's sign, as they do in iron.", "In our tests r²SCAN made most magnetic metals' net moments too large, a few by over half. A weak moment can be several times too large, and even a large one may not be real."], "caution": "Some of these results are doubtful; see the notes after them.", "structure": {"cell": {"a": 4.127, "c": 7.638}, "sites": [["Mn", "2g", 0, 0, 0.2659], ["Pd", "2e", 0, 0.5, 0.5], ["Pd", "2f", 0, 0.5, 0], ["Pd", "2h", 0.5, 0.5, 0.2636], ["B", "1c", 0.5, 0.5, 0]], "relaxed_in": "r²SCAN", "starting_structure": "a calculated one, made by putting other elements into a structure from the Materials Project or the Crystallography Open Database and relaxing it with the learned potential PET-OMat"}, "values": {"magnetic_order": "ferromagnetic", "kind_of_order_is_decided_in_this_method": true, "net_moment_μB_per_formula_unit": 9.32, "magnetisation_T": 0.84, "site_moments_μB": {"Mn": 4.31, "Pd1": 0.15, "Pd2": 0.08, "Pd3": 0.08}, "spin_polarisation_at_fermi_level_percent": 32, "list_of_orders": [{"order": "parallel spins", "energy_meV_per_magnetic_atom": 0}, {"order": "spins opposed in none of the Mn–Mn pairs at 3.58 Å, all at 4.06 Å and none at 4.13 Å", "energy_meV_per_magnetic_atom": 14.7}, {"order": "spins opposed in none of the Mn–Mn pairs at 3.58 Å, none at 4.06 Å and all at 4.13 Å", "energy_meV_per_magnetic_atom": 26}, {"order": "spins opposed in none of the Mn–Mn pairs at 3.58 Å, none at 4.06 Å and half at 4.13 Å", "energy_meV_per_magnetic_atom": 31}, {"order": "spins opposed in all of the Mn–Mn pairs at 3.58 Å, all at 4.06 Å and none at 4.13 Å", "energy_meV_per_magnetic_atom": 31}]}, "ground_state": {"method": "r²SCAN", "program": "dft", "energy_above_hull_meV_per_atom": 66}, "notes_on_the_results": {"notes": ["By their coarse meshes of k-points, the list's energies can be several meV off.", "The crystal lies 66 meV per atom above another structure of this formula, one from Alexandria in space group Fm-3m.", "This is the lowest state found from 12 collinear starts. The list's distances and energies, per Mn, are from rougher runs with fewer k-points, on the structure relaxed from parallel spins. With the two compared states relaxed and with the full k-points, the best other state of short period (spins opposed in none of the pairs at 3.58 Å, none at 4.06 Å and all at 4.13 Å) lies 27 meV per Mn higher. An order that turns over less often, as with two layers up and two down, or unevenly, as with one spin in four, lies closer to parallel spins, at +14.7 meV per Mn with the full k-points, but isn't counted as the best other state. The list leaves out further states, from +32 up."]}}